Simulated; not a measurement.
{"formula": "Ba2CuO2Br", "space_group": "R-3m", "property": "relaxed structure and formation energy", "method": {"name": "r²SCAN+rVV10", "program": "dft", "known_error": "On compounds with a large volume per atom in our tests, it missed measured formation enthalpies by 0.06 eV per atom and volumes by 1.7% on average. Its competing phases and elements may have used one too. Put on one zero, their energies agreed within 0.13 meV per atom in nine of ten, but about one magnetic run in fifty ended in another state."}, "notes": ["A learned potential took the relaxation's first steps, and DFT finished it. No distortion of lower symmetry was looked for, except any that an order of spins or orbitals brings, so the crystal may be unstable against one.", "The hull is built from a list of measured and predicted phases of these elements, in the same method. Most of those were relaxed by a learned potential and then loosely by DFT, which in a few left the potential's cell as it was.", "In our tests the cohesive energies of 22 transition metals missed by 0.4 eV per atom on average, and a compound carries its elements' errors in proportion.", "The formation energy is relative to bcc Ba, fcc Cu, O₂ molecules and solid Br₂.", "Our list of phases has no other structure of this formula, so none was compared.", "r²SCAN binds monovalent Cu in oxides too weakly against divalent Cu and the metal, by about 0.1 eV for each Cu atom in our test against measurement. So it makes Cu₂O unstable against CuO and Cu, though the real one is stable.", "r²SCAN+rVV10 puts Cu's and Ag's filled d levels too high, so such a compound's gap is typically 0.8 to 1.5 eV too narrow, and can close."], "structure": {"cell": {"a": 4.287, "c": 29.032}, "sites": [["Ba", "6c", 0, 0, 0.2484], ["Cu", "3a", 0, 0, 0], ["O", "6c", 0, 0, 0.0615], ["Br", "3b", 0, 0, 0.5]], "relaxed_in": "r²SCAN+rVV10", "before_relaxation": {"source": "a measured one from the Crystallography Open Database", "space_group": "R-3m", "cell": {"a": 4.281, "c": 29.417}, "sites": [["Ba", "6c", 0, 0, 0.2475], ["Cu", "3a", 0, 0, 0], ["O", "6c", 0, 0, 0.061], ["Br", "3b", 0, 0, 0.5]]}}, "values": {"formation_energy_eV_per_atom": -2.276, "energy_above_hull_meV_per_atom": 0, "cohesive_energy_eV_per_atom": 4.9, "band_gap_eV": 2.49, "gap_is_direct": true, "least_direct_gap_eV": 2.49, "density_g_per_cm3": 4.85, "volume_Å3_per_atom": 25.67, "magnetic_order": "none", "dimensions_of_bonding": 3, "is_polar": false, "nearest_neighbours_Å": {"Cu–O": 1.79, "Ba–O": 2.57, "Ba–Br": 3.43}, "neighbours": {"Ba": "3 O at 2.57 Å and 3 Br at 3.43 Å [BaO₃Br₃ octahedron, angles 77 to 113°]", "Cu": "2 O at 1.79 Å (180° apart)", "O": "1 Cu at 1.79 Å and 3 Ba at 2.57 Å", "Br": "6 Ba at 3.43 Å"}, "shortest_distances_of_other_pairs_Å": {"Ba–Cu": 3.49}, "lowest_mixture_of_other_formulas": [{"formula": "Ba2CuO3", "space_group": "Immm", "share_of_atoms": 0.5, "formation_energy_eV_per_atom": -2.252, "structure_is_from": "the Materials Project"}, {"formula": "Ba2OBr2", "space_group": "Ibam", "share_of_atoms": 0.417, "formation_energy_eV_per_atom": -2.747, "structure_is_from": "the Materials Project"}, {"formula": "Cu", "share_of_atoms": 0.083}], "energy_above_that_mixture_meV_per_atom": -6}, "measured": ["Measured at an unlisted temperature: a = 4.281 Å and c = 29.417 Å (Boehlke and Müller-Buschbaum, Journal of the Less Common Metals, 1990; COD 2002478). The relaxed volume is 1.0% smaller. In the measured cell, the relaxed fractional coordinates put every atom within 0.03 Å of its measured place.", "Measured: volume 25.94 Å³/atom (diffraction)."], "notes_on_the_results": {"notes": ["Through its 3 O and 3 Br, Ba shares edges with 9 Ba, and corners with 3 Ba (Ba–Br–Ba 180°). That count leaves out Cu.", "The relaxed crystal is itself among the listed phases, one from the Materials Project, and the Materials Project or the COD lists a sample in its space group.", "No moments survive from a start with parallel spins.", "The band gap is direct, at the zone-boundary point k = (0.5, 0, 0.5). Here k is in the reciprocal axes of the conventional cell."]}, "run_times": {"relaxation_and_ground_state": ["r²SCAN+rVV10 single point (6 atoms, 64 k-points, spin-polarised): 5 s on 4 vCPUs (Intel Xeon 6975P-C).", "r²SCAN+rVV10 single point (6 atoms, 338 k-points): 3 s on one H100 GPU.", "r²SCAN+rVV10 relaxation (6 atoms, 64 k-points, 5 steps): 8 s on 4 vCPUs (Intel Xeon 6975P-C).", "r²SCAN+rVV10 single point with band energies (6 atoms, 64 k-points, bands at 60 k-points): 4 s on 16 vCPUs (Intel Xeon).", "r²SCAN+rVV10 single point with band energies (6 atoms, 64 k-points, bands at 26 k-points): 11 s on 4 vCPUs (AMD EPYC 7R43).", "Together these used 2.7 vCPU-minutes and 3 s of an H100."]}}